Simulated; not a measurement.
{"material": "amorphous Hf₅₀Lu₅₀ oxide", "nominal_atomic_percent": {"Hf": 18.18, "Lu": 18.18, "O": 63.64}, "how_its_cells_were_made": "The learned potential PET-MAD-S 1.6 cooled 6 melts of about 99 atoms (starting temperature 4300 to 4500 K) at 98 to 290 K/ps, with its pressure corrected to DFT's, to 45% of their starting temperature, and then to 300 K in a few ps. VASP, in r²SCAN+rVV10 without spin, then relaxed each glass's atoms and volume at 0 K. Springs kept the hot anions from pairing. So fast a quench leaves more disorder than a real glass has, and the composition may really crystallise or unmix.", "cell": "Number 4 of 6. One cell's values scatter about the glass's.", "atoms_in_the_cell": {"Hf": 18, "Lu": 18, "O": 63}, "structure": {"method": "A learned potential's quench, last relaxed in r²SCAN+rVV10 by our DFT code.", "cubic_cell_side_angstrom": 10.945, "positions_angstrom": {"Hf": [[10.37, 1.33, 3.69], [3.9, 1.43, 10.92], [0.46, 1.64, 0.41], [4.97, 1.86, 7.38], [9.78, 7.25, 4.45], [7.71, 1.62, 1.03], [10.62, 9.96, 6.73], [4.61, 1.18, 3.21], [4.25, 9.84, 8.5], [4.21, 6.63, 7.56], [3.66, 6.53, 3.5], [5.53, 9.86, 1.11], [6.82, 7.27, 2.05], [2.39, 3.6, 2.35], [7.65, 10.41, 8.93], [9.14, 7.1, 10.04], [9.12, 4.41, 1.91], [0.48, 6.91, 1.59]], "Lu": [[10.27, 4.16, 9.74], [5.85, 4.07, 2.14], [10.12, 2.12, 7.42], [1.37, 9.2, 9.86], [4.94, 10.03, 5.4], [3.95, 4.09, 5.4], [10.46, 4.34, 5.12], [2.22, 3.57, 8.56], [3.11, 6.31, 10.91], [0.74, 6.25, 7.62], [2.13, 1.08, 5.63], [7.82, 4.7, 7.42], [9.72, 9.93, 1.07], [6.61, 7.14, 5.4], [1.69, 9.77, 3.06], [7.28, 2.56, 4.84], [7.92, 10.0, 4.0], [6.08, 7.37, 9.74]], "O": [[8.71, 3.26, 8.73], [8.38, 0.22, 10.58], [0.17, 10.78, 10.55], [10.33, 5.7, 3.09], [7.51, 5.46, 2.52], [5.14, 7.9, 0.79], [10.01, 5.66, 0.46], [0.41, 8.54, 7.96], [4.59, 5.86, 9.44], [6.03, 0.26, 8.02], [4.23, 2.65, 1.71], [1.48, 5.36, 9.6], [4.46, 6.26, 5.47], [9.58, 5.94, 8.54], [7.48, 9.15, 1.41], [5.82, 10.35, 3.15], [6.55, 1.96, 2.75], [9.15, 3.16, 3.48], [3.7, 0.11, 6.99], [0.34, 2.37, 5.2], [7.49, 6.59, 0.08], [0.4, 0.24, 2.07], [0.25, 6.39, 5.59], [0.29, 4.09, 7.39], [0.56, 10.67, 4.7], [0.65, 2.72, 2.43], [9.13, 10.91, 7.7], [6.84, 9.23, 5.61], [4.6, 8.55, 6.93], [5.77, 9.52, 9.84], [3.08, 10.75, 9.89], [3.77, 10.92, 1.59], [3.12, 2.37, 3.99], [0.49, 2.42, 9.39], [4.21, 2.41, 9.21], [5.42, 7.55, 3.5], [8.78, 0.83, 4.9], [2.76, 5.33, 7.21], [2.25, 2.55, 0.32], [9.56, 8.99, 5.35], [3.22, 8.07, 8.98], [3.26, 10.67, 4.21], [2.58, 4.87, 3.97], [8.49, 6.03, 5.57], [2.13, 7.69, 3.24], [3.18, 2.67, 6.79], [0.78, 0.56, 7.24], [8.82, 0.51, 2.33], [8.82, 3.38, 6.11], [5.89, 0.86, 0.33], [6.08, 3.4, 6.83], [10.57, 8.46, 2.68], [1.74, 5.33, 1.43], [1.94, 7.99, 0.61], [10.49, 8.18, 10.93], [7.46, 3.57, 0.82], [5.45, 1.24, 5.25], [9.73, 2.75, 0.59], [8.04, 8.46, 9.06], [5.7, 4.03, 4.2], [7.99, 7.81, 3.6], [4.31, 5.55, 1.82], [6.3, 6.45, 7.58]]}}, "density": {"method": "The volume that VASP's r²SCAN+rVV10 gave after the learned potential's quench.", "known_error": "It was 4% from the measured density (root mean square) in 45 oxide glasses and dense films.", "g_per_cm3": 9.33}, "thermal_conductivity": {"method": "Calculated by the harmonic theory of Allen and Feldman, in r²SCAN+rVV10 without spin, by our plane-wave PAW DFT code. That relaxed the cell's atoms again at its volume, to 0.003 eV/Å, and found its force constants by perturbation theory, at 500 eV and Γ. They were interpolated to 4×4×4 wavevectors, with the long-ranged forces of the Born charges. A mode's diffusivity sums its couplings to the others by the heat flux, and we gave that sum's delta function a Gaussian's standard deviation of 1.1 meV, which is four spacings of the lower half of the modes. The modes have Bose–Einstein statistics, and the structure is frozen at every temperature. Anharmonicity, the long free paths of sound waves, any electrons' heat and a film's interfaces are left out.", "known_error": "It usually reads low, and it failed its check on films. For about 55 bulk oxide glasses at room temperature, it gave a median 0.8 of the measured value, and 0.65 to 1.1 for eight in ten. About a quarter of those were measured as diffusivities, which we multiplied by our own heat capacities. For 19 oxide and nitride films the median was 0.8 too, but that range was 0.5 to 1.6, and it predicted the changes between one laboratory's films no better than assuming none. In–Zn and In–Ga–Zn oxides read 0.45 to 0.75, and no oxide of Hf or Zr could be checked. Other temperatures are nearly unchecked, and the cold values can be much lower still, as Si₃N₄'s was at 100 K.", "cautions": ["Some of these results are doubtful; see the notes after them."], "at_300_k_w_per_m_k": 0.768, "along_x_y_and_z_at_300_k_w_per_m_k": [0.747, 0.81, 0.746], "by_temperature_w_per_m_k": {"100 K": 0.389, "150 K": 0.528, "200 K": 0.636, "250 K": 0.713, "300 K": 0.768, "400 K": 0.835, "500 K": 0.872, "600 K": 0.894}, "notes_on_the_results": {"cautions": ["In this cell, some interpolated modes away from Γ are imaginary, and are left out."]}}, "dielectric_response": {"method": "Perturbation theory in r²SCAN+rVV10 by our DFT code, on a shifted 2×2×2 mesh, with the ions' part from the harmonic modes at Γ. One soft mode can dominate that part in a cell.", "known_error": "These weren't themselves checked against measurements. In 356 oxide cells both constants were a median 2% above those of a method in VASP, whose static constant erred by about 25% against measured oxides. That one was 1.6 to 1.8 times too high for five of nine films with much La or Zr, and only 0.4 to 0.6 of the four highest measured constants, those of Nb₂O₅, SrTa₂O₆, LaLuO₃ and a bismuth borate.", "electronic_dielectric_constant": 4.09, "static_dielectric_constant": 16.9, "mean_born_charges_e": {"Hf": 4.77, "Lu": 3.66, "O": -2.41}}, "notes_on_the_results": {"remarks": ["1 of the 6 melts showed Bragg peaks at first, and ended amorphous only when cooled again, faster."]}, "run_times": ["r²SCAN+rVV10 relaxation, perturbation theory with a field and Allen–Feldman sums in our DFT code (99 atoms): 904 s on 16 vCPUs (AMD EPYC)."]}